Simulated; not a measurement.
{"material": "amorphous Al₈₀Ca₂₀ oxynitride with 5% N", "nominal_atomic_percent": {"Al": 33.81, "Ca": 8.45, "N": 2.89, "O": 54.85}, "how_its_cells_were_made": "The learned potential PET-MAD-S 1.6 cooled 6 melts of about 101 atoms (starting temperature 3200 to 3600 K) at 71 to 80 K/ps, with its pressure corrected to DFT's, to 45% of their starting temperature, and then to 300 K in a few ps. VASP, in r²SCAN+rVV10 without spin, then relaxed each glass's atoms and volume at 0 K. Springs kept the hot anions from pairing. So fast a quench leaves more disorder than a real glass has, and the composition may really crystallise or unmix.", "cell": "Number 3 of 6. One cell's values scatter about the glass's.", "atoms_in_the_cell": {"Al": 33, "Ca": 8, "N": 3, "O": 53}, "structure": {"method": "A learned potential's quench, last relaxed in r²SCAN+rVV10 by our DFT code.", "cubic_cell_side_angstrom": 10.543, "positions_angstrom": {"Al": [[8.51, 6.23, 1.15], [0.12, 3.41, 5.47], [10.4, 6.99, 3.52], [6.32, 6.01, 3.56], [10.53, 0.27, 2.03], [2.58, 9.07, 3.18], [1.46, 6.11, 9.32], [0.22, 0.32, 5.15], [2.52, 6.83, 1.75], [5.84, 3.0, 7.5], [0.27, 3.55, 8.49], [8.94, 9.03, 10.28], [3.26, 3.55, 8.91], [8.58, 1.96, 3.86], [8.09, 7.93, 5.25], [7.39, 4.1, 2.07], [7.71, 4.25, 5.53], [8.78, 9.3, 7.32], [5.15, 9.1, 1.99], [6.6, 0.48, 5.79], [2.68, 2.14, 6.65], [4.44, 4.72, 5.47], [6.22, 8.59, 9.38], [8.32, 9.67, 2.96], [3.5, 9.77, 8.36], [9.95, 6.07, 6.78], [6.64, 0.48, 8.81], [4.15, 4.25, 2.22], [2.4, 2.89, 4.15], [1.46, 9.04, 0.02], [5.6, 2.96, 10.49], [4.21, 6.56, 8.16], [3.27, 10.39, 5.33]], "Ca": [[7.55, 5.56, 8.97], [2.08, 7.07, 5.95], [0.65, 0.62, 8.38], [5.2, 8.26, 6.05], [2.74, 1.18, 1.0], [0.48, 4.03, 1.63], [8.77, 2.11, 0.18], [5.16, 1.45, 3.31]], "N": [[7.83, 9.61, 8.91], [9.59, 0.42, 3.68], [5.72, 3.54, 1.65]], "O": [[8.98, 3.03, 5.23], [0.79, 3.48, 3.84], [8.93, 7.63, 6.78], [1.51, 7.48, 3.11], [8.3, 4.57, 0.51], [8.32, 5.19, 6.86], [6.97, 6.26, 1.98], [0.2, 4.37, 6.92], [9.72, 2.27, 8.79], [4.13, 2.79, 7.53], [1.81, 7.3, 0.12], [4.72, 5.19, 3.76], [6.0, 3.92, 6.01], [2.57, 10.15, 9.78], [3.82, 7.9, 2.21], [8.5, 7.34, 10.36], [2.77, 0.25, 7.09], [6.7, 1.45, 7.31], [2.86, 3.95, 5.52], [3.32, 1.62, 4.99], [1.66, 10.25, 4.34], [7.53, 9.52, 5.98], [9.94, 6.06, 2.14], [1.37, 9.69, 1.7], [3.9, 10.33, 2.51], [1.84, 2.71, 8.26], [10.54, 9.36, 9.68], [6.04, 3.89, 8.99], [3.27, 2.78, 2.67], [10.13, 10.16, 6.64], [0.45, 1.68, 1.12], [10.54, 6.31, 5.11], [0.61, 4.66, 9.82], [5.74, 8.9, 0.41], [3.13, 5.36, 8.93], [4.24, 6.12, 6.46], [6.59, 9.59, 2.95], [6.58, 1.53, 10.17], [3.84, 2.74, 10.3], [8.51, 2.73, 2.33], [7.44, 4.66, 3.85], [9.04, 9.92, 1.31], [5.83, 7.06, 8.61], [3.34, 8.63, 4.87], [0.7, 6.72, 7.87], [7.03, 1.51, 4.48], [5.04, 10.43, 5.52], [5.26, 9.91, 8.49], [9.04, 8.19, 3.77], [3.35, 8.08, 7.89], [6.65, 7.08, 4.87], [0.91, 1.86, 5.92], [2.76, 5.15, 1.63]]}}, "density": {"method": "The volume that VASP's r²SCAN+rVV10 gave after the learned potential's quench.", "known_error": "It was 4% from the measured density (root mean square) in 45 oxide glasses and dense films.", "g_per_cm3": 2.98}, "thermal_conductivity": {"method": "Calculated by the harmonic theory of Allen and Feldman, in r²SCAN+rVV10 without spin, by our plane-wave PAW DFT code. That relaxed the cell's atoms again at its volume, to 0.003 eV/Å, and found its force constants by perturbation theory, at 500 eV and Γ. They were interpolated to 4×4×4 wavevectors, with the long-ranged forces of the Born charges. A mode's diffusivity sums its couplings to the others by the heat flux, and we gave that sum's delta function a Gaussian's standard deviation of 1.4 meV, which is four spacings of the lower half of the modes. The modes have Bose–Einstein statistics, and the structure is frozen at every temperature. Anharmonicity, the long free paths of sound waves, any electrons' heat and a film's interfaces are left out.", "known_error": "It usually reads low, and it failed its check on films. For about 55 bulk oxide glasses at room temperature, it gave a median 0.8 of the measured value, and 0.65 to 1.1 for eight in ten. About a quarter of those were measured as diffusivities, which we multiplied by our own heat capacities. For 19 oxide and nitride films the median was 0.8 too, but that range was 0.5 to 1.6, and it predicted the changes between one laboratory's films no better than assuming none. In–Zn and In–Ga–Zn oxides read 0.45 to 0.75, and no oxide of Hf or Zr could be checked. Other temperatures are nearly unchecked, and the cold values can be much lower still, as Si₃N₄'s was at 100 K.", "at_300_k_w_per_m_k": 1.24, "along_x_y_and_z_at_300_k_w_per_m_k": [1.24, 1.22, 1.25], "by_temperature_w_per_m_k": {"100 K": 0.531, "150 K": 0.802, "200 K": 0.996, "250 K": 1.14, "300 K": 1.24, "400 K": 1.37, "500 K": 1.44, "600 K": 1.49}}, "dielectric_response": {"method": "Perturbation theory in r²SCAN+rVV10 by our DFT code, on a shifted 2×2×2 mesh, with the ions' part from the harmonic modes at Γ. One soft mode can dominate that part in a cell.", "known_error": "These weren't themselves checked against measurements. In 356 oxide cells both constants were a median 2% above those of a method in VASP, whose static constant erred by about 25% against measured oxides. That one was 1.6 to 1.8 times too high for five of nine films with much La or Zr, and only 0.4 to 0.6 of the four highest measured constants, those of Nb₂O₅, SrTa₂O₆, LaLuO₃ and a bismuth borate.", "electronic_dielectric_constant": 2.86, "static_dielectric_constant": 8.93, "mean_born_charges_e": {"Al": 2.62, "Ca": 2.36, "N": -2.1, "O": -1.87}}, "run_times": ["r²SCAN+rVV10 relaxation, perturbation theory with a field and Allen–Feldman sums in our DFT code (97 atoms): 345 s on 16 vCPUs (AMD EPYC)."]}